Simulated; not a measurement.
{"formula": "Nb3WMo6", "space_group": "P2_1/m", "property": "relaxed structure and formation energy", "method": {"name": "r²SCAN", "program": "dft", "known_error": "On alloys and other crystals with few anions or none in our tests, it missed measured formation enthalpies by 0.05 eV per atom and volumes by 1.5% on average. Its competing phases and elements may have used any of our builds. Put on one zero, their energies agreed within 0.13 meV per atom in nine of ten, but about one magnetic run in fifty ended in another state."}, "notes": ["A learned potential took the relaxation's first steps, and DFT finished it. No distortion of lower symmetry was looked for, except any that an order of spins or orbitals brings, so the crystal may be unstable against one.", "The values with spin–orbit coupling rest on a further run, with no atom moved. All the others leave it out.", "The hull is built from a list of measured and predicted phases of these elements, in the same method. Most of those were relaxed by a learned potential and then loosely by DFT, which in a few left the potential's cell as it was.", "In our tests the cohesive energies of 22 transition metals missed by 0.4 eV per atom on average, and a compound carries its elements' errors in proportion.", "The states at the Fermi level are averaged over about 0.1 eV.", "A label such as Nb1 counts that element's sites, in the structure's order.", "The formation energy is relative to bcc Nb, bcc W and bcc Mo.", "Our list of phases has no other structure of this formula, so none was compared."], "structure": {"cell": {"a": 7.826, "b": 4.515, "c": 9.575, "beta": 105.7}, "sites": [["Nb", "2e", 0.0508, 0.25, 0.4001], ["Nb", "2e", 0.2514, 0.25, 0.9981], ["Nb", "2e", 0.8484, 0.25, 0.8005], ["W", "2e", 0.4505, 0.25, 0.5989], ["Mo", "2e", 0.1546, 0.25, 0.6985], ["Mo", "2e", 0.3555, 0.25, 0.3022], ["Mo", "2e", 0.5468, 0.25, 0.8987], ["Mo", "2e", 0.6488, 0.25, 0.2025], ["Mo", "2e", 0.7454, 0.25, 0.4988], ["Mo", "2e", 0.9475, 0.25, 0.1017]], "relaxed_in": "r²SCAN", "before_relaxation": {"source": "a calculated one from the Alexandria database", "space_group": "P2_1/m", "cell": {"a": 7.867, "b": 4.526, "c": 9.621, "beta": 105.74}, "sites": [["Nb", "2e", 0.0506, 0.25, 0.4], ["Nb", "2e", 0.2516, 0.25, 0.9984], ["Nb", "2e", 0.8485, 0.25, 0.8003], ["W", "2e", 0.4506, 0.25, 0.5991], ["Mo", "2e", 0.1545, 0.25, 0.6988], ["Mo", "2e", 0.3551, 0.25, 0.3021], ["Mo", "2e", 0.5471, 0.25, 0.8988], ["Mo", "2e", 0.6487, 0.25, 0.2023], ["Mo", "2e", 0.7456, 0.25, 0.4987], ["Mo", "2e", 0.9476, 0.25, 0.1016]]}}, "values": {"formation_energy_eV_per_atom": -0.1, "energy_above_hull_meV_per_atom": 11, "cohesive_energy_eV_per_atom": 6.2, "band_gap_eV": 0.0, "states_at_fermi_level_per_eV_per_atom": 0.43, "unenhanced_sommerfeld_coefficient_mJ_per_K2_per_mol_of_atoms": 1.02, "density_g_per_cm3": 10.59, "volume_Å3_per_atom": 16.28, "magnetic_order": "none", "formation_energy_with_spin_orbit_eV_per_atom": -0.098, "band_gap_with_spin_orbit_eV": 0.0, "states_at_fermi_level_with_spin_orbit_per_eV_per_atom": 0.43, "dimensions_of_bonding": 3, "is_polar": false, "nearest_neighbours_Å": {"Mo–Mo": 2.71, "Nb–Mo": 2.73, "W–Mo": 2.73}, "neighbours": {"Nb1": "9 Mo (8 at 2.75 to 2.80 and 1 at 3.20 Å), 1 W at 3.19 Å and 4 Nb at 3.20 Å", "Nb2": "11 Mo (8 at 2.73 to 2.81 and 3 at 3.20 Å) and 3 Nb (2 at 3.20 and 1 at 3.21 Å)", "Nb3": "8 Mo at 2.77 to 2.82 Å, 1 W at 3.19 Å and 5 Nb (4 at 3.20 and 1 at 3.21 Å)", "W": "10 Mo (8 at 2.73 to 2.76 and 2 at 3.18 Å), 2 W at 3.17 Å and 2 Nb at 3.19 Å", "Mo1": "1 W at 2.73 Å, 5 Nb at 2.75 to 2.82 Å and 8 Mo (2 at 2.75 and 6 at 3.15 to 3.26 Å)", "Mo2 and Mo5": "7 Mo (1 at 2.71 to 2.73 and 6 at 3.12 to 3.26 Å), 3 W at 2.73 to 2.75 Å and 4 Nb at 2.78 to 2.80 Å", "Mo3": "4 Nb (1 at 2.73, 1 at 2.77 and 2 at 2.78 Å), 9 Mo (3 at 2.75 to 2.80 and 6 at 3.15 to 3.21 Å) and 1 W at 2.76 Å", "Mo4": "8 Mo at 2.71 to 2.80 Å, 2 W at 3.18 Å and 4 Nb at 3.20 Å", "Mo6": "7 Nb at 2.75 to 2.81 Å and 7 Mo (1 at 2.76 and 6 at 3.20 to 3.25 Å)"}, "lowest_mixture_of_other_formulas": [{"formula": "NbMo2", "space_group": "I4/mmm", "share_of_atoms": 0.6, "formation_energy_eV_per_atom": -0.114, "structure_is_from": "OQMD"}, {"formula": "NbWMo2", "space_group": "Fm-3m", "share_of_atoms": 0.4, "formation_energy_eV_per_atom": -0.107, "structure_is_from": "OQMD"}], "energy_above_that_mixture_meV_per_atom": 11}, "notes_on_the_results": {"notes": ["The relaxed crystal is itself among the listed phases, one from Alexandria.", "No lower state came from starting with parallel spins."]}, "run_times": {"relaxation_and_ground_state": ["The learned potential PET-MAD, first guess at the structure, which DFT may not use (20 atoms): 11 s on 4 vCPUs (Intel Xeon).", "r²SCAN single point (20 atoms, 32 k-points, spin-polarised): 40 s on 4 vCPUs (AMD EPYC).", "r²SCAN single point, 4 runs (20 atoms): from 13 s (100 k-points, spin-polarised, light settings) to 24 s (280 k-points) on 16 vCPUs (AMD EPYC), summing to 66 s.", "r²SCAN relaxation, 2 runs (20 atoms): 27 s (120 k-points, 7 steps) and 44 s (280 k-points, 5 steps) on 16 vCPUs (AMD EPYC).", "r²SCAN single point with band energies (20 atoms, 140 k-points, bands at 213 k-points): 29 s on 16 vCPUs (AMD EPYC).", "r²SCAN single point with density of states (20 atoms, 72 k-points, 576-point k-mesh for the density of states): 29 s on 16 vCPUs (AMD EPYC).", "r²SCAN+SOC single point with density of states (20 atoms, 72 k-points, 576-point k-mesh for the density of states): 93 s on 16 vCPUs (AMD EPYC).", "Together these used 80 vCPU-minutes."]}}